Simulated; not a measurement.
{"step": "CCHCCHCHCC* → CCHCHCCHC* + C*", "face": "Ru(0001)", "about": "Part of a network of reactions for the thermal atomic layer deposition of Ru on itself. The slab was cut from the crystal at rev-vdW-DF2's lattice (a = 2.711, c = 4.276 Å), and is 6.4 Å thick, with its lowest 50% of atoms held. In rev-vdW-DF2's tests of this slab with Cl, CO and an adatom, a finer k-mesh than the energies' moved an energy of adsorption by up to 0.01 eV (0.5%), a wider cell (where the site was the same) by 0.01 eV (0.6%), and more held layers by 0.07 eV (3.3%), where the percentages are of those energies' mean size.", "method": "Plane-wave PAW DFT in our DFT code. rev-vdW-DF2 made the structures and vibrations, from starts that learned potentials proposed, and r²SCAN+rVV10, optB88-vdW and RPBE are single points on those structures. optB88-vdW is close kin to rev-vdW-DF2, so their agreement shows little, and RPBE has no dispersion, so it binds large fragments too weakly. A star marks what is adsorbed. Each fragment is alone in its cell on a clean face, where a film that grows is crowded and rough. Energies are electronic, with no zero-point energy unless they say so. The slab is Ru64, with its lowest 32 atoms held, in a cell of 1.02 nm² by 25 Å, with a dipole correction. Its k-mesh is 2×2 shifted for structures and 3×3 shifted for energies, which are extrapolated from a Gaussian smearing of 0.2 eV. Each energy had a search for lower electronic states. rev-vdW-DF2's also tested for a magnet, and the other methods have spin only where it found one. Wavenumbers are with the slab held still, so by the reduced mass the stretch of a bond to one of its atoms is too low, by up to about half where that atom is much the lighter. Reactants and products are each at their lowest found, and apart, from runs that aren't among those timed here. Atoms count as bonded within 1.22 times the sum of their covalent radii plus 0.1 Å, and hollows of different stacking aren't told apart.", "search": "The learned potential PET-MAD began 18 scans and 40 guesses with the bonds half made, and refined the lowest, which it also tried at 24 other places. Another learned potential climbed from 32 copies of the lowest tops. DFT tried 4 of the lowest paths, and a lower one may exist. Moves between sites and conformers are taken to be faster than the step. One calculator jumped between all these structures, which is the likely cause of any warning on its trajectory's energy.", "known_errors": ["Against 15 barriers of small molecules on Ru, Rh, Ir and NiAl, derived from measurements (three are those of functionals that match molecular beams, one of them RPBE), the mean absolute error was 0.41 eV (46% of the mean size) in rev-vdW-DF2, 0.50 (55%) in r²SCAN+rVV10, 0.35 (39%) in optB88-vdW and 0.16 (18%) in RPBE. On average rev-vdW-DF2 put the 7 from the gas 0.56 eV (77%) too low, the 5 splittings on the surface 0.29 eV (31%) too low and the 3 recombinations 0.28 eV (22%) too high. In rev-vdW-DF2, 29 differences between them of over 0.2 eV (0.87 on average) were 58% off, and 86% had the right sign. So rev-vdW-DF2 missed our pass mark (0.2 eV and 25%, with differences under 50% off and 85% right in sign). RPBE met it. Trends between faces are barely tested. No measured case had a halogen, a precursor or a large ligand, or was on Mo or a silicide.", "A random 162 steps were searched again on PET-MAD alone, about three times as hard and from another seed. In rev-vdW-DF2 its top was over 0.1 eV lower (about 14% of a typical barrier) in 24, and that much higher in 11. Only 10 of the lower ones were converged saddles that lead to the products, and those were at most 0.5 eV lower.", "As a test of the program alone, VASP made r²SCAN+rVV10 single points on the same structures for 1099 steps of smaller fragments without spin. Its barriers differed from our DFT code's by a mean 0.004 eV (0.6% of their mean size), and by at most 0.03."], "outcome": "The top is a saddle that was converged on DFT's forces, with a negative curvature along its mode. DFT relaxations from its two sides gave the structures before and after it. Those could stop at 0.05 eV/Å, so either may be a shelf and no true minimum.", "top_above_the_reactants_eV": {"rev-vdW-DF2": 1.12, "r²SCAN+rVV10": 1.15, "optB88-vdW": 1.16, "RPBE": 1.17, "range": "0.05 eV, 4% of their mean size (0.04 eV without RPBE)"}, "reaction_energy_eV": {"rev-vdW-DF2": -0.71, "r²SCAN+rVV10": -0.81, "optB88-vdW": -0.67, "RPBE": -0.66, "range": "0.15 eV, 21% of their mean size (0.14 eV without RPBE)", "signs": "agree"}, "rates": {"about": "By transition-state theory, at kT/h over the highest in free energy of the top and the two sides, with no tunnelling, diffusion or count of equivalent paths. Where two fragments meet, a constant is per site, and is to be multiplied by both coverages. The adsorbate's atoms vibrate harmonically on a rigid slab, with imaginary modes and those under 50 cm⁻¹ raised to that, which understates the entropy of what is loosely bound.", "°C": [200, 300, 400], "forward": {"rev-vdW-DF2_zero_point_change_to_the_top_eV": -0.07, "rev-vdW-DF2_prefactor_over_the_top_at_300_°C_per_s": "5.3e+12", "log10_rate_constant_per_s": {"rev-vdW-DF2": [1.5, 3.5, 4.9], "r²SCAN+rVV10": [1.1, 3.2, 4.6], "optB88-vdW": [1.0, 3.1, 4.6], "RPBE": [0.9, 3.0, 4.5], "range": [0.6, 0.5, 0.4], "range_without_RPBE": [0.5, 0.4, 0.3]}}, "backward": {"rev-vdW-DF2_zero_point_change_to_the_top_eV": -0.03, "rev-vdW-DF2_prefactor_over_the_top_at_300_°C_per_s": "1.0e+13", "log10_rate_constant_per_s": {"rev-vdW-DF2": [-6.2, -2.8, -0.4], "r²SCAN+rVV10": [-7.6, -3.9, -1.4], "optB88-vdW": [-6.2, -2.8, -0.4], "RPBE": [-6.1, -2.8, -0.4], "range": [1.5, 1.1, 1.0], "range_without_RPBE": [1.4, 1.1, 1.0]}}}, "in_rev-vdW-DF2": {"apart": {"CCHCCHCHCC*": "C to 3 Ru (×3); C to 1 Ru (×3); C to 2 Ru", "C*": "C to 3 Ru", "CCHCHCCHC*": "C to 3 Ru (×2); C to 1 Ru (×3); C to 2 Ru"}, "along_the_path": {"before": {"eV_against_the_top_on_the_structures_mesh": -0.91, "parting_C1–C2_Å": 1.38, "bonded": "C to 3 Ru (×2); C to 2 Ru (×2); C to 1 Ru (×3)"}, "top": {"eV_against_the_top_on_the_structures_mesh": 0.0, "parting_C1–C2_Å": 1.97, "bonded": "C to 3 Ru (×3); C to 1 Ru (×3); C to 2 Ru"}, "after": {"eV_against_the_top_on_the_structures_mesh": -1.53, "parting_C1–C2_Å": 2.93, "bonded": "C to 3 Ru (×4); C to 1 Ru (×3)"}}, "at_the_top": {"bonds_to_the_slab_Å": {"C1–Ru(s)": [1.86, 1.9, 2.44], "C2–Ru(s)": [2.06, 2.06, 2.08], "C3–Ru(s)": [2.33], "C5–Ru(s)": [2.29], "C7–Ru(s)": [2.06, 2.25], "C8–Ru(s)": [2.19], "C10–Ru(s)": [2.01, 2.02, 2.08]}, "own_bonds_Å": {"C2–C3": 1.43, "C3–C5": 1.46, "C5–C7": 1.46, "C7–C8": 1.44, "C8–C10": 1.44}, "bader_charge_e": -1.7, "bader_charges_e": {"C1": -0.5, "C2": -0.41, "C3": -0.04, "C5": -0.1, "C7": -0.25, "C8": -0.08, "C10": -0.5}, "work_function_eV": {"clean": 5.3, "with_it": 4.78}, "d_band_centre_of_the_bonded_atoms_when_clean_eV": -1.46, "largest_move_of_a_slab_atom_Å": 0.21, "wavenumbers_cm-1": "383i 218 228 268 311 355 374 442 467 495 506 518 555 562 580 699 753 814 836 974 1045 1104 1132 1160 1258 1293 1336 3012 3014 3068", "structure_Å": "C1 0.00 0.00 1.26; C2 -1.90 -0.49 1.39; C3 -2.56 0.48 2.20; H4 -2.06 1.14 2.91; C5 -4.02 0.33 2.22; H6 -4.59 0.84 3.00; C7 -4.45 -0.95 1.68; C8 -5.57 -1.77 2.09; H9 -6.22 -1.47 2.92; C10 -5.84 -2.92 1.26; Ru(s) 0.95 1.12 0.10; Ru(s) -0.52 -1.46 0.16; Ru(s) -1.83 1.09 0.07; Ru(s) -3.21 -1.41 0.10; Ru(s) -4.53 1.04 0.10; Ru(s) -5.92 -1.27 0.00; Ru(s) -7.30 -3.70 0.11; Ru(s) -4.46 -3.74 0.05"}}, "run_times": ["a search for a fragment's poses with the learned potential PET-MAD (74 atoms): 398 s on 16 vCPUs (AMD EPYC).", "a search for a step's saddles with the learned potential PET-MAD (74 atoms): 308 s on 16 vCPUs (AMD EPYC).", "rev-vdW-DF2 search for a saddle and its ends in our DFT code, with the learned potential PET-MAD choosing the steps, 2 runs (74 atoms): 585 to 598 s each on 16 vCPUs (AMD EPYC).", "rev-vdW-DF2 relaxation of a slab in our DFT code (64 atoms): 29 s on 16 vCPUs (AMD EPYC).", "rev-vdW-DF2 single point on a slab in our DFT code, with a search for lower electronic states, 3 runs (64 to 74 atoms): 18 to 342 s each on 16 vCPUs (AMD EPYC).", "r²SCAN+rVV10 single point on a slab in our DFT code, with a search for lower electronic states, 2 runs (64 to 74 atoms): 115 to 138 s each on 16 vCPUs (AMD EPYC).", "optB88-vdW single point on a slab in our DFT code, with a search for lower electronic states, 2 runs (64 to 74 atoms): 35 to 51 s each on 16 vCPUs (AMD EPYC).", "RPBE single point on a slab in our DFT code, with a search for lower electronic states, 2 runs (64 to 74 atoms): 31 to 44 s each on 16 vCPUs (AMD EPYC).", "searches for saddles and their ends with a learned potential, and not DFT (74 atoms): 22 s on one shared H100.", "rev-vdW-DF2 force constants of an adsorbate by finite differences in our DFT code, 2 runs (74 atoms): 407 to 594 s each on 16 vCPUs (AMD EPYC)."]}